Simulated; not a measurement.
{"formula": "C13H17ClN4O", "space_group": "P-1", "property": "orbital make-up of the electronic states", "method": {"name": "r²SCAN+rVV10, with Löwdin's projections of the states", "program": "our DFT code", "known_error": "In our tests on 61 crystals, our DFT code and VASP agreed within 0.05 eV on a centre and 1 point on a share nine times in ten, but another choice of orbitals often changes a share by 10 to 60% of itself, and typically moves a centre by 0.1 eV, or by 0.3 for an early metal's d and 0.7 for a metal's p."}, "notes": ["Our DFT code projects the states on free atoms' orbitals, made orthogonal by Löwdin's method, and our own script averages over energy, so counts and shares are approximate.", "A shell's centre is the mean energy of the middle 80% of its filled states, over all its element's atoms, and its marks are the means around their 10% and 90% points. Its count includes its share of the bonds, so a formally empty shell has one too.", "Energies are from the valence-band top, and states are counted down to −12 eV. A shell may have gaps between its marks, so its centre is a mean and needn't be a level. Weight in a distant band can pull a mark far out, and the centre too.", "The shares of the highest filled and the lowest empty state are means over any states that are degenerate with them. Those within 0.3 eV can differ, since a flatter band nearby can outweigh that state.", "The rest of the states lies in shells that aren't named, such as most elements' outer s, or in no orbital, as between the atoms.", "The remaining notes are on the crystal's structure and ground state.", "In a crystal of molecules, the gap in r²SCAN+rVV10 was typically 35 to 45% narrower than by G₀W₀ in our tests."], "caution": "Some of these results are doubtful; see the notes after them.", "structure": {"cell": {"a": 8.987, "b": 8.855, "c": 9.794, "alpha": 91.55, "beta": 95.85, "gamma": 116.69}, "sites": [["C", "2i", 0.0105, 0.2451, 0.0426], ["C", "2i", 0.1684, 0.7389, 0.4358], ["C", "2i", 0.1984, 0.3421, 0.0335], ["C", "2i", 0.1963, 0.9138, 0.8083], ["C", "2i", 0.2211, 0.3867, 0.8848], ["C", "2i", 0.2139, 0.6589, 0.541], ["C", "2i", 0.2544, 0.0059, 0.6968], ["C", "2i", 0.2714, 0.505, 0.1305], ["C", "2i", 0.2846, 0.232, 0.0762], ["C", "2i", 0.2826, 0.8301, 0.3482], ["C", "2i", 0.3734, 0.6729, 0.5552], ["C", "2i", 0.4293, 0.0632, 0.7199], ["C", "2i", 0.4433, 0.8418, 0.366], ["H", "2i", 0.0569, 0.1943, 0.2453], ["H", "2i", 0.0444, 0.7329, 0.4253], ["H", "2i", 0.1271, 0.5878, 0.6112], ["H", "2i", 0.1596, 0.4646, 0.8539], ["H", "2i", 0.1687, 0.2733, 0.8132], ["H", "2i", 0.1799, 0.0251, 0.6119], ["H", "2i", 0.2087, 0.5832, 0.1042], ["H", "2i", 0.22, 0.1064, 0.0214], ["H", "2i", 0.26, 0.4759, 0.2378], ["H", "2i", 0.25, 0.8922, 0.2654], ["H", "2i", 0.2889, 0.2164, 0.1865], ["H", "2i", 0.3353, 0.8873, 0.9874], ["H", "2i", 0.3548, 0.4577, 0.8763], ["H", "2i", 0.4048, 0.5796, 0.1212], ["H", "2i", 0.4136, 0.2912, 0.0517], ["H", "2i", 0.3979, 0.2325, 0.5134], ["H", "2i", 0.4204, 0.6143, 0.6323], ["O", "2i", 0.0972, 0.7696, 0.052], ["N", "2i", 0.0332, 0.8256, 0.8363], ["N", "2i", 0.332, 0.9212, 0.8889], ["N", "2i", 0.4759, 0.0134, 0.8379], ["N", "2i", 0.4824, 0.7631, 0.4696], ["Cl", "2i", 0.1956, 0.2568, 0.4481]], "relaxed_in": "r²SCAN+rVV10", "starting_structure": "a measured one from the Crystallography Open Database"}, "values": {"filled_shells": {"C 2p": {"electrons_per_atom": 2.7, "centre_eV": -4.84, "lower_mark_eV": -9.0, "upper_mark_eV": -1.8}, "H 1s": {"electrons_per_atom": 0.6, "centre_eV": -5.32, "lower_mark_eV": -9.5, "upper_mark_eV": -2.9}, "O 2p": {"electrons_per_atom": 4.6, "centre_eV": -3.12, "lower_mark_eV": -6.6, "upper_mark_eV": -0.6}, "N 2p": {"electrons_per_atom": 3.5, "centre_eV": -5.67, "lower_mark_eV": -10.5, "upper_mark_eV": -0.9}, "Cl 3p": {"electrons_per_atom": 5.7, "centre_eV": -0.86, "lower_mark_eV": -1.4, "upper_mark_eV": -0.6}}, "shares_within_0.3_eV_of_the_valence_band_top_percent": {"N 2p": 49, "C 2p": 38, "O 2p": 9, "Cl 3p": 2, "the rest": 1}, "shares_within_0.3_eV_of_the_conduction_band_bottom_percent": {"C 2p": 65, "N 2p": 30, "the rest": 4}, "shares_of_the_highest_filled_state_percent": {"N 2p": 47, "C 2p": 40, "O 2p": 9, "Cl 3p": 2, "H 1s": 1, "the rest": 1}, "shares_of_the_lowest_empty_state_percent": {"C 2p": 64, "N 2p": 31, "the rest": 4}}, "ground_state": {"method": "r²SCAN+rVV10", "program": "our DFT code", "energy_above_hull_meV_per_atom": 174, "magnetic_order": "none"}, "notes_on_the_results": {"notes": ["What a shell has below the lowest energy that is counted, as in the 2s bands of N, O and F, is left out, so its count can be short. That limit may run through a band here, so the marks and centres of N 2p may depend on it."]}, "run_times": {"this_property": ["Our DFT code, r²SCAN+rVV10 single point with density of states (72 atoms, 48 k-points, 294-point k-mesh for the density of states): 5.4 min on 16 vCPUs (Intel Xeon)."]}}